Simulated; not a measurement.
{"material": "amorphous Zr₀.₇Y₀.₃O₁.₈₅ on 4H-SiC", "family": "amorphous insulators on GaN and silicon carbide", "design": {"channel": "4H-SiC", "host": "Zr", "guest": "Y", "share": 0.3, "nitrogen": 0}, "what": "one cell of amorphous Zr₀.₇Y₀.₃O₁.₈₅", "formula": "Y10Zr24O63", "method": "Quenched from the melt with the learned potential PET-MAD, which also gave the vibrations, and relaxed with its cell in r²SCAN (our DFT code). The gap with vibrations is from one snapshot, so its difference from the gap at rest is noisy. A gap is at Γ. It passes over one filled level for every 20 anions, and up to as many empty ones that are spread over fewer than ten atoms. The optical permittivity is from r²SCAN in VASP.", "check_against_measurements": {"summary": "Barriers for holes were compared with 18 photoemission values from three groups, mostly of simple oxides on GaN. A change of insulator within one group's values was 0.63 eV off, against 1.03 eV for predicting no change, but among the metal oxides alone it was hardly better than predicting no change. Barriers for electrons failed the same check (1.6 eV off, no better than no change), and oxynitrides, the interface's own dipole and the other properties are unchecked.", "properties": {"barrier for holes": {"bar": "missed, with an error in a change of 0.63 eV, where 0.5 was allowed and predicting no change gives 1.03", "least_change_taken_as_resolved": "0.65 eV"}}, "failed": {"barrier for electrons": "an error in a change of 1.63 eV, against a bar of 0.50 and 1.60 for predicting no change"}}, "caveats": ["The hybrid's gaps of these glasses can miss those of real films by about 2 eV either way. Silica's is 9.9 eV against a measured 8.9 (Afanas'ev and Stesmans, 2000), and MgO's barriers on GaN are 2.3 eV for holes and 0.1 for electrons, against a measured 1.2 and 2.8 (Supardan and colleagues, 2019)."], "caution": "Some of these results are doubtful; see the notes after them.", "quench_ps": 13.8, "partly_crystallised": false, "density_g_cm3": 5.32, "optical_permittivity_zz": 4.431, "gap_ev": {"r2scan": 4.151, "hse06": 5.217, "dielectric_dependent_pbe0": 5.752, "dielectric_dependent_pbe0_with_vibrations": 5.609}, "cations": {"Y": {"anions_around": 6.8, "median_bond_angstrom": 2.313}, "Zr": {"anions_around": 6.583, "median_bond_angstrom": 2.129}}, "largest_force_left_ev_angstrom": 0.041, "structure_from_learned_potential": {"lattice_angstrom": [[10.936, 0.0, 0.0], [0.0, 10.936, 0.0], [0.0, 0.0, 10.936]], "sites_fractional": [["Y", 0.3153, 0.4465, 0.7512], ["O", 0.3654, 0.4491, 0.5638], ["O", 0.971, 0.6951, 0.7483], ["O", 0.8875, 0.3729, 0.5846], ["Zr", 0.1512, 0.2629, 0.9392], ["Zr", 0.1262, 0.7339, 0.6385], ["Zr", 0.5992, 0.0714, 0.4447], ["Zr", 0.826, 0.8025, 0.9125], ["O", 0.887, 0.4836, 0.8036], ["O", 0.388, 0.621, 0.1385], ["O", 0.0744, 0.4578, 0.2696], ["Zr", 0.7882, 0.8777, 0.2455], ["O", 0.8573, 0.9357, 0.7774], ["O", 0.9096, 0.2667, 0.322], ["O", 0.2467, 0.907, 0.4201], ["Zr", 0.8573, 0.5718, 0.6348], ["Zr", 0.6224, 0.7514, 0.4675], ["O", 0.1829, 0.3121, 0.121], ["Y", 0.5503, 0.9367, 0.0134], ["O", 0.1751, 0.5795, 0.0304], ["O", 0.8532, 0.2162, 0.7603], ["O", 0.7565, 0.7345, 0.612], ["O", 0.9383, 0.6544, 0.9939], ["O", 0.8113, 0.2254, 0.0899], ["Zr", 0.2663, 0.4758, 0.1778], ["Y", 0.5062, 0.2514, 0.9201], ["O", 0.2724, 0.6898, 0.5384], ["O", 0.6353, 0.8562, 0.8333], ["Zr", 0.2898, 0.7368, 0.9975], ["Y", 0.031, 0.6454, 0.1807], ["Y", 0.026, 0.2434, 0.6555], ["O", 0.2467, 0.0949, 0.0157], ["O", 0.2323, 0.9009, 0.6862], ["O", 0.7174, 0.0498, 0.6029], ["Y", 0.3415, 0.7853, 0.2776], ["Y", 0.3329, 0.1854, 0.2017], ["O", 0.7319, 0.8696, 0.0657], ["Zr", 0.8617, 0.924, 0.5946], ["O", 0.4836, 0.4793, 0.8424], ["O", 0.1926, 0.8809, 0.9308], ["Zr", 0.8014, 0.4918, 0.9846], ["O", 0.0556, 0.5748, 0.551], ["O", 0.4398, 0.0195, 0.8528], ["O", 0.164, 0.8044, 0.1581], ["O", 0.5783, 0.2222, 0.7394], ["Zr", 0.1044, 0.9763, 0.0939], ["Zr", 0.7225, 0.5717, 0.2729], ["O", 0.0149, 0.8394, 0.5216], ["O", 0.1728, 0.0737, 0.2572], ["O", 0.8613, 0.4736, 0.1678], ["O", 0.4509, 0.6967, 0.9214], ["O", 0.9952, 0.399, 0.9889], ["Zr", 0.6603, 0.2233, 0.1869], ["O", 0.0244, 0.1563, 0.0456], ["Zr", 0.9585, 0.4102, 0.4161], ["Zr", 0.9763, 0.3076, 0.1562], ["O", 0.1243, 0.3882, 0.7919], ["O", 0.7331, 0.6407, 0.883], ["O", 0.2266, 0.6178, 0.3081], ["O", 0.317, 0.2608, 0.8482], ["O", 0.4762, 0.0266, 0.5977], ["O", 0.6507, 0.2521, 0.4979], ["O", 0.8673, 0.7135, 0.2525], ["O", 0.692, 0.0613, 0.2757], ["O", 0.6507, 0.3826, 0.985], ["Zr", 0.258, 0.0217, 0.8361], ["O", 0.2077, 0.6307, 0.7913], ["Y", 0.8678, 0.1037, 0.9236], ["Y", 0.5104, 0.3823, 0.4257], ["O", 0.6356, 0.3883, 0.2639], ["Zr", 0.0803, 0.9865, 0.3989], ["O", 0.4902, 0.8816, 0.4052], ["Zr", 0.5119, 0.532, 0.0214], ["O", 0.9538, 0.9244, 0.0002], ["O", 0.3268, 0.3906, 0.3291], ["O", 0.5833, 0.5774, 0.4144], ["Zr", 0.6057, 0.0262, 0.7498], ["O", 0.6468, 0.7524, 0.2797], ["O", 0.389, 0.8651, 0.1033], ["Zr", 0.2231, 0.5087, 0.4623], ["O", 0.6844, 0.49, 0.6622], ["O", 0.6675, 0.5903, 0.0959], ["O", 0.5125, 0.1473, 0.0992], ["O", 0.4077, 0.3864, 0.0787], ["O", 0.7493, 0.8983, 0.4368], ["O", 0.986, 0.0728, 0.5354], ["Y", 0.5818, 0.6582, 0.7619], ["O", 0.9689, 0.9466, 0.2605], ["O", 0.4802, 0.1791, 0.3491], ["Zr", 0.0497, 0.5547, 0.8698], ["O", 0.1037, 0.1291, 0.8091], ["O", 0.1187, 0.3492, 0.5007], ["Zr", 0.3701, 0.8794, 0.559], ["O", 0.8332, 0.5478, 0.4331], ["O", 0.6656, 0.0866, 0.9167], ["Zr", 0.7212, 0.306, 0.6615], ["O", 0.5003, 0.7596, 0.6118]]}, "structure_after_r2scan": {"lattice_angstrom": [[10.603, -0.123, -0.286], [-0.123, 10.644, -0.749], [-0.286, -0.749, 11.365]], "sites_fractional": [["Y", 0.3303, 0.3606, 0.7035], ["O", 0.3677, 0.4459, 0.5433], ["O", 0.9599, 0.6577, 0.7579], ["O", 0.8855, 0.3713, 0.5967], ["Zr", 0.1625, 0.2724, 0.9457], ["Zr", 0.1323, 0.7057, 0.6558], ["Zr", 0.556, 0.0986, 0.4701], ["Zr", 0.8173, 0.7945, 0.9204], ["O", 0.8619, 0.4517, 0.8154], ["O", 0.4078, 0.654, 0.1111], ["O", 0.0927, 0.4367, 0.3208], ["Zr", 0.7841, 0.8866, 0.2576], ["O", 0.8368, 0.9331, 0.7791], ["O", 0.9022, 0.2559, 0.3024], ["O", 0.2128, 0.9211, 0.4099], ["Zr", 0.8354, 0.5801, 0.6161], ["Zr", 0.6192, 0.7904, 0.471], ["O", 0.1945, 0.3425, 0.1247], ["Y", 0.5481, 0.9312, 0.0091], ["O", 0.1779, 0.5717, 0.0248], ["O", 0.8329, 0.1878, 0.7472], ["O", 0.7293, 0.736, 0.6202], ["O", 0.9296, 0.644, 0.9952], ["O", 0.8041, 0.2589, 0.0813], ["Zr", 0.3134, 0.5014, 0.1555], ["Y", 0.5181, 0.2267, 0.9317], ["O", 0.2723, 0.7017, 0.5304], ["O", 0.6419, 0.8374, 0.8437], ["Zr", 0.2769, 0.7399, 0.9825], ["Y", 0.0399, 0.6559, 0.1795], ["Y", 0.0076, 0.2239, 0.6682], ["O", 0.2607, 0.1187, 0.0155], ["O", 0.2138, 0.8961, 0.6868], ["O", 0.6767, 0.9911, 0.5816], ["Y", 0.3424, 0.8217, 0.2584], ["Y", 0.353, 0.2091, 0.2008], ["O", 0.7307, 0.8635, 0.0765], ["Zr", 0.8713, 0.9096, 0.6022], ["O", 0.4545, 0.4915, 0.8036], ["O", 0.1893, 0.8932, 0.9291], ["Zr", 0.8062, 0.4731, 0.9928], ["O", 0.1047, 0.5231, 0.5558], ["O", 0.4452, 0.0019, 0.8463], ["O", 0.1593, 0.8134, 0.1369], ["O", 0.5739, 0.1904, 0.7456], ["Zr", 0.1161, 0.9906, 0.0865], ["Zr", 0.7333, 0.5824, 0.2799], ["O", 0.9789, 0.7587, 0.5742], ["O", 0.1925, 0.0964, 0.2491], ["O", 0.896, 0.4879, 0.1705], ["O", 0.449, 0.7242, 0.9136], ["O", 0.9969, 0.3796, 0.9794], ["Zr", 0.7018, 0.2152, 0.2176], ["O", 0.0325, 0.1627, 0.0565], ["Zr", 0.9739, 0.3814, 0.4432], ["Zr", 0.9931, 0.3248, 0.1657], ["O", 0.1397, 0.377, 0.7881], ["O", 0.6916, 0.6249, 0.9051], ["O", 0.2372, 0.6373, 0.2843], ["O", 0.3182, 0.2215, 0.8343], ["O", 0.4, 0.0831, 0.5752], ["O", 0.6395, 0.2609, 0.5432], ["O", 0.8714, 0.7173, 0.253], ["O", 0.6886, 0.0577, 0.3117], ["O", 0.6521, 0.3796, 0.9041], ["Zr", 0.2589, 0.025, 0.8358], ["O", 0.1962, 0.6484, 0.8151], ["Y", 0.8769, 0.109, 0.9188], ["Y", 0.5448, 0.4066, 0.4476], ["O", 0.6647, 0.3848, 0.2891], ["Zr", 0.0864, 0.0561, 0.3903], ["O", 0.4713, 0.8988, 0.4134], ["Zr", 0.5272, 0.5575, 0.9758], ["O", 0.949, 0.9285, 0.9944], ["O", 0.3697, 0.4254, 0.3035], ["O", 0.5979, 0.6022, 0.422], ["Zr", 0.6173, 0.9952, 0.7511], ["O", 0.6347, 0.7583, 0.281], ["O", 0.3797, 0.9045, 0.1041], ["Zr", 0.2459, 0.5273, 0.4322], ["O", 0.6639, 0.4996, 0.6455], ["O", 0.6649, 0.5409, 0.1088], ["O", 0.5387, 0.1563, 0.1135], ["O", 0.424, 0.402, 0.0349], ["O", 0.7929, 0.8578, 0.4365], ["O", 0.9924, 0.0361, 0.5508], ["Y", 0.555, 0.667, 0.7365], ["O", 0.9653, 0.9755, 0.2623], ["O", 0.4742, 0.2026, 0.359], ["Zr", 0.0425, 0.5363, 0.8675], ["O", 0.0825, 0.1257, 0.825], ["O", 0.0964, 0.241, 0.4907], ["Zr", 0.3368, 0.904, 0.5524], ["O", 0.8517, 0.5342, 0.4367], ["O", 0.6726, 0.0761, 0.9223], ["Zr", 0.7111, 0.3255, 0.7197], ["O", 0.4971, 0.8284, 0.6304]]}, "notes_on_the_results": {"known_limit": "Against 12 measured cases on GaN and SiC, ten of this method's conduction edges were within about 0.8 eV, as often high as low. MgO's was about 3 eV too low, and that of an oxide of Al and Ti 1.5 eV too high. So a change in the barrier for electrons between insulators was no better than predicting none. "}, "run_times": ["r²SCAN and HSE06 on the channel's crystal in our DFT code (8 atoms): 8 s on 16 vCPUs (Intel Xeon).", "melt, quench and vibrations of the glass with PET-MAD, 6 runs (97 atoms): 1,928 to 1,986 s each on 4 vCPUs (AMD EPYC).", "r²SCAN relaxation of the glass in our DFT code, 6 runs (97 atoms): 87 to 364 s each on 16 vCPUs (AMD EPYC, Intel Xeon).", "levels of the glass in our DFT code, once with HSE06 and twice with dielectric-dependent PBE0, 6 runs (97 atoms): 186 to 723 s each on 16 vCPUs (AMD EPYC, Intel Xeon).", "melt and quench of the insulator on the channel with PET-MAD, 10 runs (274 atoms): 1,029 to 2,319 s each on 16 vCPUs (AMD EPYC, Intel Xeon).", "r²SCAN relaxation of the stack in our DFT code, 10 runs (370 atoms): 165 to 379 s each on 16 vCPUs (AMD EPYC, Intel Xeon)."]}